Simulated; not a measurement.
{"formula": "YbTe", "space_group": "Fm-3m", "property": "the elastic constants, and the bulk, shear and Young's moduli", "method": {"name": "small strains, starting from the crystal as relaxed in vdW-DF-cx", "program": "VASP 6.6.1", "run_in": "vdW-DF-cx", "as_run": ["VASP strained the relaxed crystal, in vdW-DF-cx."], "in_general": "The cell is strained slightly along each independent direction, its atoms are relaxed, and the elastic constants are read from the stresses, in the ground state's own method and magnetic order. The moduli are Hill's means for a dense polycrystal at 0 K. They say how a perfect crystal gives at first, and nothing of when it yields or breaks. Our DFT code, VASP or ABINIT gives the forces and stresses, and our own scripts fit the constants to them. Outside our DFT code they also relax the atoms, and they correct VASP's stress for its cutoff."}, "notes": ["VASP strained the relaxed crystal, in vdW-DF-cx."], "structure": {"cell": {"a": 6.184}, "sites": [["Yb", "4a", 0, 0, 0], ["Te", "4b", 0.5, 0.5, 0.5]], "relaxed_in": "vdW-DF-cx", "starting_structure": "a measured one from the Crystallography Open Database"}, "values": {"bulk_modulus_in_GPa": 46, "shear_modulus_in_GPa": 31, "Young's_modulus_in_GPa": 76}, "notes_on_the_results": {"notes": ["Elastic constants in GPa (atoms relaxed under strains of about 2%): C₁₁ = 124, C₁₂ = 6.6, C₄₄ = 19.7.", "A polycrystal, by Hill's mean: bulk modulus 45.8 GPa, shear modulus 31.1 GPa, Young's modulus 76.1 GPa, Poisson's ratio 0.22."]}, "run_times": {"this_calculation": ["The learned potential PET-OMat, finite-difference Hessian to precondition DFT's relaxation, 2 runs (2 atoms): 1 s each on 4 vCPUs (AMD EPYC).", "VASP, vdW-DF-cx relaxation in a fixed cell for the elastic constants, 2 runs (2 atoms, 19×19×19 k-mesh, 1 step): 2.8 to 3.1 min each on 16 vCPUs (AMD EPYC).", "Together these used 95 vCPU-minutes."]}}